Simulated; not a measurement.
{"formula": "Rb4Th2(P2Se6)3", "space_group": "P-1", "property": "point defect", "of": {"defect": "Sb on Se's site", "site": ["Se", "2i", 0.1105, 0.2711, 0.8271]}, "method": {"name": "HSE06 supercell at one k-point, with the atoms held where r²SCAN+rVV10 left them after a search in PBEsol, and corrected for its size", "program": "VASP 6.6.1, with our DFT code for the band gap and the permittivities, and pydefect 0.10.1 for the correction"}, "notes": ["VASP then ran HSE06 on four of the defect's structures and on the perfect cell, with the atoms held. Those are the states that were stable in r²SCAN or might become so, and the hybrid hasn't tested any other charge. The valence-band top is the perfect cell's highest level, moved by r²SCAN's step from its k-point to the true top, and the gap of 2.3 eV is HSE06's by our DFT code. These values leave out spin–orbit coupling, which hardly changes the ground state's gap.", "Only the nearest neighbours are listed, so longer bonds may be left out.", "The remaining notes are on the crystal's structure and ground state.", "A measured crystal that otherwise matches it is reported with a distortion to a lower symmetry, which the calculated one lacks.", "The gap in r²SCAN+rVV10 is typically 20 to 30% too narrow, by our tests."], "caution": "Some of these results are doubtful; see the notes after them.", "structure": {"cell": {"a": 10.3, "b": 10.546, "c": 16.693, "alpha": 90.4, "beta": 107.74, "gamma": 91.85}, "sites": [["Rb", "2i", 0.0239, 0.2521, 0.0321], ["Rb", "2i", 0.2585, 0.3186, 0.3705], ["Rb", "2i", 0.296, 0.8296, 0.6522], ["Rb", "2i", 0.4541, 0.7394, 0.9597], ["Th", "2i", 0.1948, 0.7755, 0.2784], ["Th", "2i", 0.2266, 0.2813, 0.6705], ["P", "2i", 0.0444, 0.9579, 0.7739], ["P", "2i", 0.0704, 0.5764, 0.4906], ["P", "2i", 0.2154, 0.085, 0.8512], ["P", "2i", 0.2739, 0.5695, 0.1218], ["P", "2i", 0.4599, 0.4948, 0.2152], ["P", "2i", 0.4911, 0.9285, 0.4466], ["Se", "2i", 0.0053, 0.9419, 0.351], ["Se", "2i", 0.0126, 0.2454, 0.4858], ["Se", "2i", 0.0313, 0.5647, 0.3518], ["Se", "2i", 0.0996, 0.7644, 0.7789], ["Se", "2i", 0.1105, 0.2711, 0.8271], ["Se", "2i", 0.1139, 0.0019, 0.1673], ["Se", "2i", 0.1237, 0.5171, 0.1871], ["Se", "2i", 0.2448, 0.4886, 0.0001], ["Se", "2i", 0.2734, 0.0296, 0.9793], ["Se", "2i", 0.2725, 0.5155, 0.5657], ["Se", "2i", 0.2945, 0.1129, 0.5379], ["Se", "2i", 0.2959, 0.7768, 0.1279], ["Se", "2i", 0.3574, 0.4507, 0.8195], ["Se", "2i", 0.3692, 0.7668, 0.4687], ["Se", "2i", 0.3741, 0.0831, 0.7886], ["Se", "2i", 0.3789, 0.0112, 0.3269], ["Se", "2i", 0.4181, 0.2947, 0.2186], ["Se", "2i", 0.468, 0.6175, 0.3277]], "relaxed_in": "r²SCAN+rVV10", "starting_structure": "a measured one from the Crystallography Open Database"}, "values": {"host_band_gap_eV": 2.33, "stable_charges": [1, 0, -1], "transition_levels": [{"charges": "+1/0", "above_valence_band_eV": 1.25, "below_conduction_band_eV": 1.08}, {"charges": "0/-1", "above_valence_band_eV": 1.29, "below_conduction_band_eV": 1.04}]}, "ground_state": {"method": "r²SCAN+rVV10", "program": "our DFT code", "energy_above_hull_meV_per_atom": 0, "magnetic_order": "none"}, "notes_on_the_results": {"notes": ["Charges from +1 to −1 were calculated, in a supercell of 60 atoms whose images lie 10.3 Å apart. There, at one mean-value k-point, away from Γ, VASP relaxed twelve defect structures with PBEsol, and then, with r²SCAN+rVV10, the best at each charge that the defect held. A relaxation stops, often at its first step in the second functional, once it is predicted to gain under 4 meV more in the first or 8 meV in the second, and that gain is counted. One that runs out of steps may have up to 50 meV left. The size correction (after Kumagai and Oba) uses a static permittivity of 9.2 to 11.9 by axis. Of three sites it is on the one that is lowest at a charge of −1, by 0.07 and 0.47 eV in PBEsol. Its other charges were started only there, and on another site its levels may differ. Of the 36 sites that Se has, only three were calculated.", "As the Fermi level rises through the gap, the defect's charge goes from +1 to 0, then −1. (+1/0) lies 1.25 eV above the valence-band top and 1.08 eV below the conduction-band bottom. (0/−1) lies 1.29 eV above the valence-band top and 1.04 eV below the conduction-band bottom.", "Counting from the valence-band top, the study from r²SCAN+rVV10's energies, in the same gap, has (+1/0) at 1.14 eV; (0/−1) at 1.27 eV.", "At a charge of −1, it has 1 P at 2.51 Å, where Se had 1 P at 2.25 Å, and lies 0.3 Å off the site. At a charge of 0, with one unpaired electron and 53% of the atoms' spin on one Sb and one Se, it has 1 P at 2.53 Å and 1 Se at 2.95 Å, where Se had 1 P at 2.25 Å, and lies 0.3 Å off the site. At a charge of +1, it has 1 P at 2.55 Å and 2 Se at 2.82 to 3.06 Å, where Se had 1 P at 2.25 Å and 1 Se at 3.16 Å, and lies 0.4 Å off the site, and one Se atom has moved 0.9 Å towards the defect's site.", "Much of the conduction-band bottom lies on Th, whose 5f levels r²SCAN+rVV10 misplaces, so the defect's levels are less sure than usual.", "The charge 0 is stable by only 0.02 eV, which is within this method's error, so it may not be stable at all.", "The remaining notes are on the crystal's structure and ground state.", "The crystal's relaxation began in space group P1 with 60 atoms in the primitive cell, and ended within 0.03 Å of the higher symmetry of space group P-1."], "on_the_method": {"known_error": "Only two deep acceptors' levels were checked, which were 0.06 and 0.13 eV deeper than measured."}}, "run_times": {"this_property": ["Our DFT code, r²SCAN single point (60 atoms, 9 k-points): 5 s on one H100 GPU.", "Our DFT code, r²SCAN single point (60 atoms, 24 k-points): 73 s on 16 vCPUs (Intel Xeon).", "Our DFT code, r²SCAN single point with band energies, 4 runs (60 atoms): from 32 s (12 k-points, bands at 4 k-points) to 3.4 min (9 k-points, bands at 15 k-points) on 16 vCPUs (AMD EPYC), summing to 7.5 min.", "Our DFT code, HSE06 single point with band energies (60 atoms, 4 k-points, bands at 3 k-points): 37 min on 32 vCPUs (AMD EPYC).", "Our DFT code, r²SCAN DFPT Γ-point phonons, permittivity and Born charges with their ground state (60 atoms, 12 k-points, further k-points of its own for the field's response): 35 s on one H100 GPU.", "pydefect, finite-size charge corrections, 43 runs: 2 to 5 s each on 4 vCPUs (AMD EPYC), summing to 2.1 min.", "Its runs, timed or not, include those on the perfect crystal, and the semilocal search for the defect's structures."]}}